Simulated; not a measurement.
{"formula": "ZnNiAl4O8", "space_group": "R3m", "property": "magnetic ground state among collinear orders", "method": {"name": "r²SCAN+U (U = 2.4 eV on Ni)", "program": "dft", "known_error": "On oxides and halides with a U in our tests, it told rightly whether a magnet has a net moment or is an antiferromagnet in 158 of 184, missed measured ordered moments by 0.3 μB on average, and gave an order to 10 of 11 that really have none. Its competing phases and elements may have used any of our builds. Put on one zero, their energies agreed within 0.13 meV per atom in nine of ten, but about one magnetic run in fifty ended in another state."}, "notes": ["The moments are spins alone, and a site's is that within a sphere whose radius is about 0.4 of its atom's shortest bond.", "A label such as O4 counts that element's sites, in the structure's order.", "In our tests on oxides of divalent Mn or Ni, the gap in r²SCAN with a U was mostly too narrow, by up to 1.8 eV.", "With a U, an order of the d orbitals can distort a crystal far more than it really does."], "caution": "Some of these results are doubtful; see the notes after them.", "structure": {"cell": {"a": 5.697, "c": 14.111}, "sites": [["Zn", "3a", 0, 0, 0], ["Ni", "3a", 0, 0, 0.2532], ["Al", "3a", 0, 0, 0.625], ["Al", "9b", 0.1669, 0.8331, 0.4589], ["O", "3a", 0, 0, 0.3919], ["O", "3a", 0, 0, 0.861], ["O", "9b", 0.1477, 0.8523, 0.713], ["O", "9b", 0.1845, 0.8155, 0.2033]], "relaxed_in": "r²SCAN+U (U = 2.4 eV on Ni)", "starting_structure": "a calculated one, made by putting other elements into a structure from the Materials Project or the Crystallography Open Database and relaxing it with the learned potential PET-OMat"}, "values": {"magnetic_order": "antiferromagnetic", "kind_of_order_is_decided_in_this_method": true, "net_moment_μB_per_formula_unit": 0.0, "site_moments_μB": {"Ni": [1.68, -1.68], "O4": [0.04, -0.04]}, "list_of_orders": [{"order": "the ground state's order (spins opposed in 2/3 of the Ni–Ni pairs at 5.70 Å and 1/3 at 5.74 Å)", "energy_meV_per_magnetic_atom": -2.4}, {"order": "spins opposed in 2/3 of the Ni–Ni pairs at 5.70 Å and 2/3 at 5.74 Å", "energy_meV_per_magnetic_atom": -2.3}, {"order": "parallel spins", "energy_meV_per_magnetic_atom": 0}, {"order": "spins opposed in none of the Ni–Ni pairs at 5.70 Å and all at 5.74 Å", "energy_meV_per_magnetic_atom": 0.5}]}, "ground_state": {"method": "r²SCAN+U", "program": "dft", "energy_above_hull_meV_per_atom": 31}, "notes_on_the_results": {"notes": ["By their coarse meshes of k-points, the list's energies can be several meV off.", "The crystal's structure is within 0.1 Å of space group F-43m.", "The crystal's relaxation began in space group F-43m with 14 atoms in the primitive cell, and didn't keep that symmetry.", "Spins are opposed in 2/3 of the Ni–Ni pairs at 5.70 Å and in 1/3 at 5.74 Å. The spins form alternating (0 1 −1) layers, 4.7 Å apart. In the usual cubic axes of the undistorted crystal, they are (111) layers.", "This is the lowest state found from five collinear starts. The list's distances and energies, per Ni, are from rougher runs with fewer k-points, on the structure relaxed from parallel spins. With the full k-points, and relaxed only where that promised a gain, this state lies 2.4 meV per Ni below parallel spins. Relaxing this order promised next to no gain, so its structure is the one to which the parallel start relaxed. The list leaves out the state without moments, which lies at +2608.", "The electrons with a U may settle in several states, and this is the lowest that a search found in this cell. The orbitals with a U have less symmetry than the starting structure, and the atoms were free to follow. A run that starts from free atoms' orbitals, with high parallel spins, ends instead in a metal. That lies 81 meV per atom above the lowest state that a search of the orbitals finds, with both on a starting guess that a learned potential had relaxed and DFT hadn't."]}}